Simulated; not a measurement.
{"formula": "ZrTi3Zn", "space_group": "Cmcm", "property": "magnetic ground state among collinear orders", "method": {"name": "r²SCAN", "program": "dft", "known_error": "On metals with no moment on V to Ni or in an f shell in our tests, it told rightly whether a magnet has a net moment or is an antiferromagnet in 4 of 7, gave moments to 7 of 18 that have no magnetic order, and made weak magnets' moments several times too large. Its competing phases and elements may have used any of our builds. Put on one zero, their energies agreed within 0.13 meV per atom in nine of ten, but about one magnetic run in fifty ended in another state."}, "notes": ["The moments are spins alone, and a site's is that within a sphere whose radius is about 0.4 of its atom's shortest bond.", "A label such as Ti1 counts that element's sites, in the structure's order.", "The polarisation is averaged over about 0.1 eV."], "caution": "Some of these results are doubtful; see the notes after them.", "values": {"magnetic_order": "ferrimagnetic", "kind_of_order_is_decided_in_this_method": true, "net_moment_μB_per_formula_unit": 0.78, "magnetisation_T": 0.1, "site_moments_μB": {"Ti1": -0.41, "Ti2": 0.49}, "spin_polarisation_at_fermi_level_percent": 22, "list_of_orders": [{"order": "the ground state's order (spins opposed in none of the Ti2–Ti2 pairs at 2.65 Å, none at 2.69 Å, all of the Ti1–Ti2 pairs at 2.98 Å and none of the Ti2–Ti2 pairs at 4.81 Å)", "energy_meV_per_magnetic_atom": 0}, {"order": "spins opposed in all of the Ti2–Ti2 pairs at 2.65 Å, none at 2.69 Å and half at 4.81 Å (0.4 μB on only 2/3 of the Ti)", "energy_meV_per_magnetic_atom": 7.1}, {"order": "spins opposed in all of the Ti2–Ti2 pairs at 2.65 Å, none at 2.69 Å, none of the Ti1–Ti2 pairs at 2.98 Å and none of the Ti2–Ti2 pairs at 4.81 Å (0.4 μB on Ti)", "energy_meV_per_magnetic_atom": 7.7}]}, "structure": {"cell": {"a": 4.57, "b": 13.763, "c": 5.686}, "sites": [["Zr", "4c", 0, 0.2002, 0.25], ["Ti", "4c", 0, 0.9903, 0.25], ["Ti", "8f", 0, 0.4039, 0.5134], ["Zn", "4c", 0, 0.802, 0.25]], "relaxed_in": "r²SCAN", "starting_structure": "a calculated one from the Alexandria database"}, "ground_state": {"method": "r²SCAN", "program": "dft", "energy_above_hull_meV_per_atom": 48}, "notes_on_the_results": {"notes": ["By their coarse meshes of k-points, the list's energies can be several meV off.", "Spins are parallel out to 2.86 Å, and opposed in all of the Ti1–Ti2 pairs at 2.98 Å and in none of the Ti2–Ti2 pairs at 3.00 Å. DFT often gives a metal weak moments that the real one lacks, so this one's may not be real.", "This is the lowest state found from 24 collinear starts. The list's distances and energies, per Ti, are from rougher runs with fewer k-points, on the structure relaxed from parallel spins. Some spins of a parallel start turned over by themselves, so there is no relaxed parallel state to compare with. The list leaves out further states, from +7.7 up."]}}